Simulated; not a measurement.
{"fragment": "CCO", "formula": "C2O", "covered_by": "O*, 18 in the cell, or 16.9 a nm²", "face": "Rh(211)", "about": "Part of a network of reactions for the thermal atomic layer deposition of Rh on itself. The slab was cut from the crystal at rev-vdW-DF2's lattice (a = 3.811 Å), and is 8.4 Å thick, with its lowest 50% of atoms held. It has (111) terraces three atoms wide, between (100) steps. In rev-vdW-DF2's tests of this slab with Cl, CO and an adatom, a finer k-mesh than the energies' moved an energy of adsorption by up to 0.02 eV (1.3%), a wider cell (where the site was the same) by 0.006 eV (0.4%), and more held layers by 0.03 eV (1.7%), where the percentages are of those energies' mean size. The clean slab has no moment in rev-vdW-DF2, but r²SCAN+rVV10 has a magnetic state that is 2 meV an atom lower, which isn't used.", "method": "Plane-wave PAW DFT in our DFT code. rev-vdW-DF2 made the structures and vibrations, from starts that learned potentials proposed, and r²SCAN+rVV10, optB88-vdW and RPBE are single points on those structures. optB88-vdW is close kin to rev-vdW-DF2, so their agreement shows little. RPBE has no dispersion, so it binds large fragments too weakly, to the slab and to each other. A star marks what is adsorbed. Energies are electronic, with no zero-point energy unless they say so. PET-MAD ran with D3 dispersion. The slab is Rh72, with its lowest 36 atoms held, in a cell of 1.07 nm² by 25 Å, with a dipole correction. Its k-mesh is 2×2 shifted for structures and 3×3 for energies, which are extrapolated from a Gaussian smearing of 0.2 eV. Each energy had a search for lower electronic states. rev-vdW-DF2's also tested for a magnet, and the other methods have spin only where it found one. In a bond or a structure the slab's atoms are marked (s) and the layer's (l), and z is from the slab's highest atom under the layer alone. Atoms count as bonded within 1.22 times the sum of their covalent radii plus 0.1 Å, and hollows of different stacking aren't told apart. Wavenumbers are with the slab held still, so by the reduced mass the stretch of a bond to one of its atoms is too low, by up to about half where that atom is much the lighter. The layer is held still too, so the stretch of a heavy atom's bond to one of its light atoms can be several times too low. The layer's copies are spectators, and whatever the equation names is added to them. Every structure has that same count, which stay whole on the slab but are arranged anew, and its energy is taken against the layer alone, as its own search arranged it, which needn't be the lowest way. What is added can squeeze the spectators into the rest of a small cell, which can cost more than on a wide face at this coverage. Only a metal atom that is added, bare or in a complex, may bond to spectators, and not if one of its ligands is their like. Any other bond to one counts as another species, and so as another step. Whether such a layer would form, or last at a process's temperature, isn't tested here.", "the_layer_alone_in_rev-vdW-DF2": {"copies_by_their_bonds": {"O to 4 Rh": 6, "O to 3 Rh": 6, "O to 2 Rh": 6}, "copies_under_a_slab_atom": 5, "it_rebuilds_the_face": "It moves atoms of the slab by up to about 1.6 Å."}, "known_errors": ["Against 9 binding energies of H, O and small molecules on Ru, Rh and Ir, derived from measurements, the mean absolute error was 0.33 eV (29% of the mean size) in rev-vdW-DF2, 0.49 (43%) in r²SCAN+rVV10, 0.33 (29%) in optB88-vdW and 0.29 (25%) in RPBE. In rev-vdW-DF2, all of them were too strong. RPBE's error is mostly that of NH₃ and two alkanes, which it binds too weakly or not at all. In rev-vdW-DF2, 7 differences between them of over 0.2 eV (0.61 on average) were 25% off, and 100% had the right sign. So rev-vdW-DF2 missed our pass mark (0.2 eV and 25%, with differences under 50% off and 85% right in sign). Trends between faces are barely tested. No measured case had a halogen, a precursor or a large ligand, or was on Mo or a compound.", "No measured case had B, Si, P, a bare cluster or a C–C scission, and the error in an energy of formation grows with each atom.", "That check is of clean faces. Among spectators only two values were checked, water's binding among O on Ru and CO's barrier to burning among O on Rh (with 0.44 of a layer, against the measured 0.5), and the mean absolute error was 0.18 eV (20% of the mean size) in rev-vdW-DF2, 0.33 (37%) in r²SCAN+rVV10, 0.18 (21%) in optB88-vdW and 0.27 (30%) in RPBE. These are too few for a pass.", "A lower arrangement may exist. A fragment that is no step's reactant has seldom had such a start.", "Of 161 random states and tops on covered faces, a search twice as long from another seed found one lower by over 0.1 eV for 29 (18%), by 1.12 eV at most, and only a higher one for 25. It found one for 1 of the 2 that had none.", "In 14 random cases with no spin in the narrower cells, VASP's r²SCAN+rVV10 gave the saddles' heights over their two ends within 0.008 eV of this program's on average (1.0% of their mean size), and 0.04 eV at worst."], "search": "The learned potential PET-MAD relaxed 124 starts, and then 96 changes to the lowest. Some were set aside, as two spectators came within bonding distance (53 starts); it bonded to a spectator (22 starts); one of the slab's atoms left its site (18 starts); a spectator rose out of contact with the slab (6 starts). Another learned potential relaxed the lowest again. DFT relaxed 2 of the proposed structures.", "reaction": "2 CH4(g) + H2O(g) → CCO* + 5 H2(g)", "its_energy_eV": {"covered": {"rev-vdW-DF2": 3.49, "r²SCAN+rVV10": 3.75, "optB88-vdW": 3.43, "RPBE": 4.29, "range": "0.86 eV, 23% of their mean size (0.32 eV without RPBE)", "signs": "agree"}, "clean": {"rev-vdW-DF2": 2.47, "r²SCAN+rVV10": 2.71, "optB88-vdW": 2.52, "RPBE": 3.3}}, "rise_from_the_clean_face_eV": {"rev-vdW-DF2": 1.02, "r²SCAN+rVV10": 1.04, "optB88-vdW": 0.91, "RPBE": 0.98, "range": "0.13 eV, 13% of their mean size (0.13 eV without RPBE)", "signs": "agree"}, "in_rev-vdW-DF2": {"bonded": "C to 3 Rh", "bonded_on_the_clean_face": "C to 3 Rh; C to 2 Rh", "bonds_to_the_slab_Å": {"C1–Rh(s)": [2.0, 2.01, 2.08]}, "own_bonds_Å": {"C1–C2": 1.35, "C2–O3": 1.16}, "bader_charge_e": -0.2, "bader_charges_e": {"C1": -0.17, "C2": 0.96, "O3": -0.99}, "work_function_eV": {"the_layer_alone": 6.76, "with_it": 6.7}, "wavenumbers_cm-1": "52 57 244 367 444 566 650 1125 2081", "to_the_nearest_spectators_Å": ["C1–O(l) 2.81", "C1–O(l) 2.87", "C1–O(l) 2.92"], "structure_Å": "C1 0.00 0.00 -0.60; C2 -0.39 -0.38 0.64; O3 -0.71 -0.75 1.68; Rh(s) -0.89 -1.01 -2.08; Rh(s) -0.13 2.05 -0.94; Rh(s) 1.93 0.42 -0.95; O(l) -2.13 1.83 -0.63; O(l) 1.75 2.25 -0.27; O(l) 2.23 -1.36 -1.90"}, "doubts": ["Some of these results are doubtful; see the notes after them."], "notes_on_the_results": {"doubts": ["CCO*, with the layer, moves an atom of the slab by about 1.23 Å, so it doesn't simply lie on the face as that was cut.", "The layer itself may not last. In rev-vdW-DF2 a structure of it in which one of the slab's atoms left its site lay 0.18 eV lower, and was set aside."]}, "run_times": ["a search for a fragment's layers with the learned potential PET-MAD (97 atoms): 5,657 s on 16 vCPUs (AMD EPYC).", "anneals by molecular dynamics, and relaxations with a learned potential, and not DFT (90 atoms): 47 s on one shared H100.", "relaxations with a learned potential, and not DFT, 2 runs (90 to 93 atoms): 1 to 2 s each on one shared H100.", "rev-vdW-DF2 relaxation of a slab in our DFT code, 7 runs (90 to 93 atoms): 143 to 613 s each on 16 vCPUs (AMD EPYC, Intel Xeon).", "rev-vdW-DF2 single point on a slab in our DFT code, with a search for lower electronic states, 5 runs (90 to 93 atoms): 31 to 1,308 s each on 16 vCPUs (AMD EPYC, Intel Xeon).", "a search for a fragment's poses with the learned potential PET-MAD (75 atoms): 156 s on 16 vCPUs (AMD EPYC).", "a search for a fragment's poses among spectators with the learned potential PET-MAD (93 atoms): 1,722 s on 16 vCPUs (Intel Xeon).", "r²SCAN+rVV10 single point on a slab in our DFT code, with a search for lower electronic states, 3 runs (90 to 93 atoms): 290 to 460 s each on 16 vCPUs (AMD EPYC, Intel Xeon).", "optB88-vdW single point on a slab in our DFT code, with a search for lower electronic states, 3 runs (90 to 93 atoms): 62 to 141 s each on 16 vCPUs (AMD EPYC).", "RPBE single point on a slab in our DFT code, with a search for lower electronic states, 3 runs (90 to 93 atoms): 51 to 152 s each on 16 vCPUs (AMD EPYC, Intel Xeon).", "rev-vdW-DF2 force constants of an adsorbate by finite differences in our DFT code (93 atoms): 345 s on 16 vCPUs (AMD EPYC)."]}